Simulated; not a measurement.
{"formula": "BiSb3S6", "space_group": "P2_1/m", "property": "surface energy and band edges", "of": {"face": "(1 0 -1)", "termination": "S, with Sb at 0.53 Å and S at 1.29 Å beneath it as cut"}, "method": {"name": "r²SCAN+rVV10 on a slab, with HSE06 for the band edges that are marked so", "program": "dft", "known_error": "In our tests on ten faces, ionisation energies were on average 0.4 eV off in HSE06 and 0.8 in r²SCAN, and up to 1.1 and 1.7 too low (MgO), and seven faces' affinities 0.3 and 0.4 eV off on average, and up to 0.9 and 1.2; the surface energy is untested."}, "notes": ["The band edges are the crystal's own, and leave out the face's states in the gap.", "Layers, chains or molecules can stay where the learned potential left them, with forces under the limit, so the outer atoms' moves are unsure.", "The cut parts a slightly buckled plane of atoms, and a face that ends in the whole plane can have very different values.", "The slab is bare and stoichiometric. A learned potential (PET-OMat) chose its cut and starting positions, from which r²SCAN+rVV10 relaxed it, with its middle held. A reconstruction may have been missed.", "The remaining notes are on the crystal's structure and ground state.", "Without spin–orbit coupling, a narrow gap in r²SCAN+rVV10 of a compound of Sb, Te, Hg or Tl can be too wide as well as too narrow.", "With spin–orbit coupling a gap in r²SCAN+rVV10 is usually too narrow, so it needn't be nearer the real one than the gap without."], "values": {"surface_energy_J_per_m2": 0.39, "ionisation_energy_eV": 5.61, "electron_affinity_eV": 4.63, "ionisation_energy_hse06_eV": 5.86, "electron_affinity_hse06_eV": 4.47, "gap_at_face_eV": 0.63, "filled_surface_states_above_valence_top_eV": 0.34, "tensile_surface_stress_averaged_over_directions_N_per_m": 0.2, "outer_atoms_move_out_from_slab_middle_A": {"S": -0.05}}, "structure": {"cell": {"a": 11.314, "b": 3.868, "c": 11.591, "beta": 100.21}, "sites": [["Bi", "2e", 0.1803, 0.25, 0.0144], ["Sb", "2e", 0.3419, 0.25, 0.4112], ["Sb", "2e", 0.5783, 0.25, 0.1589], ["Sb", "2e", 0.9665, 0.25, 0.6916], ["S", "2e", 0.1245, 0.25, 0.4525], ["S", "2e", 0.2715, 0.25, 0.7945], ["S", "2e", 0.62, 0.25, 0.4437], ["S", "2e", 0.6159, 0.25, 0.9572], ["S", "2e", 0.7844, 0.25, 0.7751], ["S", "2e", 0.9591, 0.25, 0.1152]], "relaxed_in": "r²SCAN+rVV10", "starting_structure": "a calculated one from the Alexandria database", "slab": {"atoms": 60, "thickness_A": 26.4, "surface_cell": {"a": 3.87, "b": 14.69, "gamma": 90.0}}}, "ground_state": {"method": "r²SCAN+rVV10", "program": "dft", "energy_above_hull_meV_per_atom": 22, "magnetic_order": "none"}, "notes_on_the_results": {"notes": ["The cut breaks 10.6 Bi–S (2.94 to 3.08 Å) bonds per nm², besides 3.5 Sb–S (3.10 Å) contacts, for the two new faces together.", "The values leave out spin–orbit coupling, which takes the crystal's gap from 0.98 to 0.86 eV, and can move both band edges.", "Another cut of this face gives 0.29 J/m²."]}, "run_times": {"this_property": ["The learned potential PET-OMat, first guess at the structure, which DFT may not use (20 atoms): 7 s on 4 vCPUs (AMD EPYC).", "The learned potential PET-OMat, screening and relaxations of candidate slabs, 3 runs (at most 128 atoms): from 45 s (1 face) to 7.8 min (13 faces) on 16 vCPUs (AMD EPYC), summing to 10 min.", "r²SCAN+rVV10 relaxation in a fixed cell, 8 runs (12 k-points, cell with vacuum): from 14 s (20 atoms, 6 steps) to 93 s (60 atoms, 8 steps) on 16 vCPUs (AMD EPYC), summing to 6.1 min.", "r²SCAN+rVV10 single point, 13 runs: from 10 s (20 atoms, 72 k-points) to 91 s (60 atoms, 16 k-points, cell with vacuum) on 16 vCPUs, summing to 6.3 min.", "r²SCAN+rVV10 single point, 2 runs (20 atoms, 10 k-points, cell with vacuum): 17 s each on 4 vCPUs (AMD EPYC).", "r²SCAN+rVV10 single point with band energies, 6 runs: from 8 s (20 atoms, 36 k-points, bands at 1 k-point) to 2.2 min (60 atoms, 16 k-points, bands at 21 k-points, cell with vacuum) on 16 vCPUs, summing to 5.2 min.", "HSE06 single point with band energies (20 atoms, 36 k-points, bands at 4 k-points): 36 s on 32 vCPUs (AMD EPYC).", "HSE06 single point, 4 runs (10 k-points, cell with vacuum): from 3.6 min (20 atoms) to 2.5 h (40 atoms) on 16 vCPUs (AMD EPYC), summing to 3.7 h.", "Together these used 67 vCPU-hours.", "These runs were for 4 cuts of its faces together."]}}